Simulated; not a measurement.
{"formula": "C14H11LiO4", "space_group": "P-1", "property": "point defect", "of": {"defect": "C vacancy", "site": ["C", "2i", 0.0118, 0.2948, 0.7778]}, "method": {"name": "r²SCAN+rVV10 supercell at one k-point, searched from several starting structures in PBEsol, corrected for its size, and set against HSE06's band edges", "program": "VASP 6.6.1, with our DFT code for the band edges and the permittivity, and pydefect 0.10.1 for the correction"}, "notes": ["The remaining notes are on the crystal's structure and ground state.", "The gap in r²SCAN+rVV10 is typically 20 to 30% too narrow, by our tests."], "caution": "Some of these results are doubtful; see the notes after them.", "structure": {"cell": {"a": 5.359, "b": 8.265, "c": 13.14, "alpha": 95.68, "beta": 94.6, "gamma": 95.04}, "sites": [["Li", "2i", 0.2034, 0.0586, 0.0614], ["H", "2i", 0.0467, 0.1635, 0.6307], ["H", "2i", 0.0278, 0.444, 0.9216], ["H", "2i", 0.079, 0.2206, 0.2246], ["H", "2i", 0.1387, 0.3697, 0.3989], ["H", "2i", 0.1622, 0.7743, 0.2094], ["H", "2i", 0.185, 0.6673, 0.4798], ["H", "2i", 0.3712, -0.0054, 0.2929], ["H", "2i", 0.3631, 0.4583, 0.2624], ["H", "2i", 0.4161, 0.7665, 0.0404], ["H", "2i", 0.444, 0.3235, 0.6035], ["H", "2i", 0.4291, 0.1423, 0.4672], ["C", "2i", 0.0118, 0.2948, 0.7778], ["C", "2i", 0.0292, 0.7131, 0.6241], ["C", "2i", 0.0615, 0.7977, 0.7218], ["C", "2i", 0.1288, 0.2608, 0.6884], ["C", "2i", 0.1194, 0.4173, 0.8523], ["C", "2i", 0.2119, 0.7338, 0.5559], ["C", "2i", 0.278, 0.9035, 0.7519], ["C", "2i", 0.3164, 0.9948, 0.857], ["C", "2i", 0.3533, 0.3498, 0.6732], ["C", "2i", 0.3451, 0.5057, 0.8374], ["C", "2i", 0.4277, 0.8398, 0.5855], ["C", "2i", 0.4618, 0.4717, 0.7476], ["C", "2i", 0.461, 0.9234, 0.6832], ["C", "2i", 0.4616, 0.6394, 0.9138], ["O", "2i", 0.1379, 0.9928, 0.9135], ["O", "2i", 0.3388, 0.6643, 0.9958], ["O", "2i", 0.344, 0.2774, 0.0992], ["O", "2i", 0.4673, 0.931, 0.115]], "relaxed_in": "r²SCAN+rVV10", "starting_structure": "a measured one from the Crystallography Open Database"}, "values": {"host_band_gap_eV": 4.44, "stable_charges": [0], "further_charges_may_be_stable": true, "transition_levels": [], "formation_energy_with_fermi_level_at_valence_band_top_eV": {"0": 0.55, "-1": 5.45}, "formation_energy_with_fermi_level_in_mid_gap_eV": 0.55, "growth_for_these_energies": {"chemical_potentials_from_elements_at_0_K_eV": {"C": 0.0}, "in_equilibrium_with": ["the phases into which the crystal would decompose, in its place", "elemental C", "solid CH₄ from the Materials Project"]}}, "ground_state": {"method": "r²SCAN+rVV10", "program": "our DFT code", "energy_above_hull_meV_per_atom": 153, "magnetic_order": "none"}, "notes_on_the_results": {"notes": ["Charges from +2 to −2 were calculated, in a supercell of 120 atoms whose images lie 9.4 Å apart. There, at one mean-value k-point, away from Γ, VASP relaxed eleven defect structures with PBEsol, and then, with r²SCAN+rVV10, the best at each charge that the defect held. A relaxation stops, often at its first step in the second functional, once it is predicted to gain under 4 meV more in the first or 8 meV in the second, and that gain is counted. One that runs out of steps may have up to 50 meV left. The size correction (after Kumagai and Oba) uses a static permittivity of 2.6 to 4.2 by axis. Of three sites it is on the one that is lowest at a charge of 0, by 0.17 and 3.31 eV in PBEsol. Its other charges were started only there, and on another site its levels may differ. Of the 14 sites that C has, only three were calculated.", "Aligned by the mean electrostatic potential, HSE06's valence-band top lies 0.35 eV below r²SCAN+rVV10's, and its conduction-band bottom 0.40 eV above r²SCAN+rVV10's, whose gap is 3.68 eV with the supercell's settings. Unless it is said below, a deep level stays put while those edges move, so its depth changes by that edge's shift.", "No negative state was found to be stable in the gap (though the crossing (0/−1) lies only 0.46 eV inside the conduction band).", "At a charge of 0, one H atom nearby moves 2.4 Å, into the empty site, and then has 1 C at 1.11 Å, while one other H atom moves 1.7 Å towards the site, and 3 atoms have between them formed 1 C–H bond of 1.11 Å and 1 C–C bond of 1.49 Å. At a charge of +1, with one unpaired electron and 52% of the atoms' spin on two C, one H atom nearby moves 2.5 Å, into the empty site, and then has 1 C at 1.11 Å, while one other H atom moves 1.9 Å towards the site, and 3 atoms have between them formed 1 C–H bond of 1.11 Å and 1 C–C bond of 1.49 Å.", "By these energies the crystal can't form from H₂ and O₂ at 1000 K and 1 bar (−0.71 eV for H and −1.10 eV for O), so, of the growths that its competing phases allow, the one that needs the least of those gases is taken, whether or not it is the best. These energies put the crystal 153 meV per atom above its competing phases of other formulas, so it is taken as level with them, which narrows the chemical potentials' range or fixes them.", "At a charge of +1 the defect can capture an electron from the conduction-band bottom, which frees 4.28 eV. Its luminescence isn't settled, since its level (+1/0) turns on whether one of its orbitals moves with a band edge, which is in doubt, so these numbers are only for information. The atoms then move, by 1.6 amu^½ Å in mass-weighted distance, and give 0.28 eV to phonons, so the emission peaks at 4.00 eV. Of that relaxation, 0.11 eV is the correction for the cell's size, mostly for the ions' polarisation beyond it. The motion and its forces are only those within the cell. By the forces that set off that motion, the phonons' mean energy is 148 meV, and so the Huang–Rhys factor is 1.9. That makes the band 0.48 eV wide at half its height in the cold, and 0.48 eV at 300 K. The two states' parabolas cross 14.3 eV up, which is the classical barrier to capture without light. Any error in HSE06's gap passes into these energies.", "The energy at a charge of +1 turns on whether one of its orbitals shifts with a band edge from r²SCAN to HSE06, so neither that nor its levels are settled. Whether a charge more positive than 0 is stable isn't known, since that turns on an energy that this method can't give.", "These numbers aren't settled, and are only for information. With the Fermi level at the valence-band top, the formation energy came out at 0.38 eV at a charge of +1. Counted from the valence-band top, the runs put the level (+1/0) at 0.16 eV.", "With the Fermi level at the valence-band top, the formation energy is 10.99 eV at a charge of −2. By these runs that charge is never stable, and in a larger cell the defect may not keep it.", "No growth is in equilibrium with so unstable a crystal. Its own atoms' chemical potentials are on average 0.15 eV higher than those that are used, and one element's may be many times that, which would shift the formation energies, but not the levels.", "Only the nearest neighbours are listed, so longer bonds may be left out. HSE06 often makes so wide a gap too narrow, by a few tenths of an eV or, in the widest, by over 2 eV, so levels may lie further from one edge or both than is given, and one just inside the true gap may be missed. The edges' error also passes into the formation energies of charged states, and of those with a shallow or localised carrier.", "The remaining notes are on the crystal's structure and ground state.", "Its volume ends 5% smaller than in the measured structure from which it began. The calculation leaves out thermal and zero-point expansion."], "on_the_method": {"known_error": "This sort of defect wasn't checked systematically, but donors' levels deeper than 0.1 eV were 0.4 eV from measured ones on average, and anion vacancies' 0.6 eV; formation energies were 0.5 eV off for Schottky and Frenkel pairs, nearly all in halides, and a like calculation of neutral oxygen vacancies was 0.8 eV off."}}, "run_times": {"this_property": ["Our DFT code, r²SCAN single point, 2 runs (60 atoms): 10 s (18 k-points) and 20 s (80 k-points) on 16 vCPUs (AMD EPYC).", "Our DFT code, r²SCAN single point with band energies, 3 runs (60 atoms, 18 k-points): from 10 s (bands at 15 k-points) to 23 s (bands at 88 k-points) on 16 vCPUs (AMD EPYC), summing to 52 s.", "Our DFT code, HSE06 single point with band energies (60 atoms, 12 k-points, bands at 2 k-points): 2.4 min on 16 vCPUs (AMD EPYC).", "Our DFT code, r²SCAN single point with band energies (60 atoms, 36 k-points, bands at 4 k-points): 9 s on 16 vCPUs (AMD EPYC).", "Our DFT code, r²SCAN DFPT Γ-point phonons, permittivity and Born charges with their ground state (60 atoms, 18 k-points, further k-points of its own for the field's response): 89 s on 16 vCPUs (AMD EPYC).", "pydefect, finite-size charge corrections, 12 runs: 2 to 4 s each on 4 vCPUs, summing to 27 s.", "Its runs, timed or not, include those on the perfect crystal, and any on an element, but not those behind its hull of competing phases."]}}